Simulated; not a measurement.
{"formula": "Ca4MgAl2Si3O14", "space_group": "P1", "property": "large polarons", "method": {"name": "r²SCAN, by Fröhlich's model and Feynman's solution of it, from the band masses, the Born charges and the vibrations at Γ", "program": "dft", "known_error": "In our tests on six simple semiconductors and halides, the electrons' coupling lay within 20% of the value that follows from measurements in five (listed by Devreese, arXiv:cond-mat/0004497) and was half of it in CuCl (whose measured phonon we took from memory), and holes, edges of d or f bands and compounds of Pb, Bi or Po weren't tested."}, "notes": ["Masses are in electron masses, at the polar phonons' energy from each band edge, and α is the Fröhlich coupling. The model leaves out short-range forces, which can trap a carrier whatever its α.", "Here k is in the reciprocal vectors of the cell that is given.", "The remaining notes are on the crystal's structure and ground state.", "The gap in r²SCAN is typically 20 to 30% too narrow, by our tests."], "caution": "Some of these results are doubtful; see the notes after them.", "structure": {"cell": {"a": 5.023, "b": 7.742, "c": 7.777, "alpha": 90.12, "beta": 89.68, "gamma": 89.62}, "sites": [["Ca", "1a", 0, 0, 0], ["Ca", "1a", 0.0238, 0.3421, 0.332], ["Ca", "1a", 0.0233, 0.849, 0.5247], ["Ca", "1a", 0.0347, 0.5292, 0.8442], ["Mg", "1a", 0.5222, 0.1776, 0.6641], ["Al", "1a", 0.5291, 0.6765, 0.1741], ["Al", "1a", 0.5688, 0.8137, 0.8133], ["Si", "1a", 0.4626, 0.0313, 0.3042], ["Si", "1a", 0.4741, 0.3224, 0.0303], ["Si", "1a", 0.585, 0.5349, 0.5222], ["O", "1a", 0.2275, 0.8096, 0.8139], ["O", "1a", 0.266, 0.5389, 0.5169], ["O", "1a", 0.3056, 0.0904, 0.477], ["O", "1a", 0.3316, 0.2924, 0.8483], ["O", "1a", 0.3312, 0.4989, 0.1093], ["O", "1a", 0.3242, 0.8483, 0.2467], ["O", "1a", 0.3469, 0.168, 0.1556], ["O", "1a", 0.7083, 0.6628, 0.6683], ["O", "1a", 0.7283, 0.6058, 0.3442], ["O", "1a", 0.7257, 0.7455, 0.0046], ["O", "1a", 0.7294, 0.3513, 0.5545], ["O", "1a", 0.7383, 0.9995, 0.7567], ["O", "1a", 0.7804, 0.0276, 0.3053], ["O", "1a", 0.792, 0.3239, 0.039]], "relaxed_in": "r²SCAN", "starting_structure": "a calculated one from the Materials Project"}, "values": {"electron_frohlich_coupling": 3.01, "electron_polaron_binding_meV": 173, "electron_polaron_mass_m_e": 0.91, "hole_frohlich_coupling": 13.3, "hole_polaron_binding_meV": null, "hole_polaron_mass_m_e": null, "mean_longitudinal_polar_phonon_meV": 55}, "ground_state": {"method": "r²SCAN", "program": "dft", "energy_above_hull_meV_per_atom": 35, "magnetic_order": "none"}, "notes_on_the_results": {"notes": ["ε∞ is 2.79 and ε₀ is 10.4, and 1/ε∞ − 1/ε₀, as a mean over directions, is 0.260. The longitudinal polar modes that screen most lie between 22 and 130 meV. One mean stands for them only roughly.", "Electrons, at Γ: the conductivity mass is 0.48, and α uses ⟨√m⟩² = 0.48. Summed over the polar modes, α is 3.01, and with a mean phonon of 55 meV the length √(ħ/2mω) is 12.0 Å. The polaron is bound by 173 meV, and its mass is 0.91.", "Holes, at the zone-boundary point k = (0.5, 0, 0): the conductivity mass is 4.8, and α uses ⟨√m⟩² = 9.0. Summed over the polar modes, α is 13.32, and with a mean phonon of 55 meV the length √(ħ/2mω) is 2.8 Å. The polaron is bound by 1180 meV, and its mass is 23000. With the band's anisotropy, the coupling is taken to add to the polaron's mass as α = 22.62 would in a round band. By direction and band, the masses run from about 1.7 to 47 or more, so one mass stands for them only roughly. The polaron's binding and mass count as no value, since so strongly coupled a carrier may well trap itself and hop, which a large polaron's model doesn't describe."]}, "run_times": {"this_property": ["r²SCAN DFPT Γ-point phonons, permittivity and Born charges with their ground state (24 atoms, 36 k-points, further k-points of its own for the field's response): 3.2 min on 16 vCPUs (Intel Xeon).", "r²SCAN single point with band energies, 2 runs (24 atoms, 36 k-points, bands at 189 k-points): 29 to 98 s each on 16 vCPUs.", "Together these used 85 vCPU-minutes."]}}